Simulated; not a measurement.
{"formula": "HfZrO4", "space_group": "Cmmm", "property": "lattice thermal conductivity", "of": {"temperature_K": 600}, "method": {"name": "the phonons' Boltzmann equation with three-phonon, four-phonon and isotope scattering, and wave-like tunnelling between branches, on forces from r²SCAN", "program": "The DFT code, phono3py 4.13 and FourPhonon 1.3, with our own scripts for the force constants", "known_error": "In our test of r²SCAN near 300 K on 7 crystals with such strongly damped phonons, it was typically a factor of 1.4 from the measured value, and mostly too low."}, "notes": ["Hf and Zr are ordered here on sites with like surroundings, over which a real sample may mix them at random. The conductivity is the ordered model's. Scattering by disorder is left out, so the disordered alloy's may be several times lower, above all where it mixes unlike masses.", "The conductivity is a mean over directions, for the perfect lattice as it is at 0 K, whether or not that survives to this temperature.", "The force constants were fitted to the forces in 156 randomly displaced supercells, with Born charges found by perturbation theory with r²SCAN.", "The strongest bonds set the cubic forces' share, which says little of a loosely held atom.", "The carriers' medians are weighted by the heat that each mode carries, and that of the free path needn't be the product of the other two. These medians follow whichever modes still carry the heat, so more scattering can raise them.", "Branches are counted from the lowest at each wavevector.", "The phonons' mesh has 1,666 wavevectors, and a listed mode's share of the heat is that of all its equivalent wavevectors together. The modes nearest Γ also stand for the longer waves that the mesh misses, so their shares, and those of the lowest frequencies, depend on the mesh.", "Tunnelling between branches is in the conductivity, and is left out of the shares of the heat and of the medians. Tunnelling isn't calculated again for any figure in grains, with one isotope or without four-phonon scattering.", "The grains' walls are taken to scatter every phonon.", "Wavevectors q are in the reciprocal axes of the conventional cell.", "The values leave out spin–orbit coupling.", "The remaining notes are on the crystal's structure and ground state.", "The gap in r²SCAN is typically 20 to 30% too narrow, by our tests."], "caution": "Some of these results are doubtful; see the notes after them.", "structure": {"cell": {"a": 6.856, "b": 6.871, "c": 3.239}, "sites": [["Hf", "2a", 0, 0, 0], ["Zr", "2c", 0.5, 0, 0.5], ["O", "4g", 0.3043, 0, 0], ["O", "4j", 0, 0.1935, 0.5]], "relaxed_in": "r²SCAN", "starting_structure": "a calculated one from the Materials Project"}, "values": {"conductivity_W_per_m_K": 9.1, "conductivity_by_axis_W_per_m_K": {"a": 6.9, "b": 7.7, "c": 13}, "isotopically_pure_conductivity_W_per_m_K": 9.1, "conductivity_in_100_nm_grains_W_per_m_K": 6.7, "lattice_thermal_diffusivity_mm2_per_s": 3.0, "isochoric_heat_capacity_MJ_per_m3_K": 3.03, "heat_carriers": {"median_free_path_nm": 14, "median_speed_km_per_s": 3.5, "median_lifetime_ps": 3.8, "percent_of_heat_capacity_that_carries_half_the_heat": 2.1}, "frequency_below_which_heat_is_carried_cm-1": {"50%": 89, "90%": 261}, "percent_of_heat_by_frequency_cm-1": {"0 to 50": 21, "50 to 100": 34, "100 to 150": 18, "150 to 200": 9, "200 to 250": 6, "250 to 300": 4, "300 to 350": 2, "over 350": 5}, "percent_of_heat_by_branch": {"1": 24, "2": 24, "3": 22, "4": 8, "5": 5, "6": 3, "7 to 18": 13}, "modes_that_carry_the_most_heat": [{"branch": 3, "at": "q = (0, 0, 1/17)", "equivalent_wavevectors": 2, "frequency_cm-1": 51, "speed_km_per_s": 8.1, "lifetime_ps": 34, "percent_of_heat": 2.7}, {"branch": 1, "at": "q = (0, 0, 1/17)", "equivalent_wavevectors": 2, "frequency_cm-1": 22, "speed_km_per_s": 3.5, "lifetime_ps": 150, "percent_of_heat": 2.4}, {"branch": 2, "at": "q = (0, 0, 1/17)", "equivalent_wavevectors": 2, "frequency_cm-1": 23, "speed_km_per_s": 3.7, "lifetime_ps": 140, "percent_of_heat": 2.3}, {"branch": 2, "at": "q = (0, 1/7, 0)", "equivalent_wavevectors": 2, "frequency_cm-1": 25, "speed_km_per_s": 3.4, "lifetime_ps": 120, "percent_of_heat": 2.1}, {"branch": 2, "at": "q = (1/7, 0, 0)", "equivalent_wavevectors": 2, "frequency_cm-1": 26, "speed_km_per_s": 3.5, "lifetime_ps": 110, "percent_of_heat": 1.9}, {"branch": 1, "at": "q = (0, 1/7, 1/17)", "equivalent_wavevectors": 4, "frequency_cm-1": 28, "speed_km_per_s": 3.2, "lifetime_ps": 75, "percent_of_heat": 1.8}, {"branch": 1, "at": "q = (1/7, 0, 1/17)", "equivalent_wavevectors": 4, "frequency_cm-1": 27, "speed_km_per_s": 3.0, "lifetime_ps": 74, "percent_of_heat": 1.6}, {"branch": 1, "at": "q = (1/7, 1/7, 0)", "equivalent_wavevectors": 4, "frequency_cm-1": 35, "speed_km_per_s": 3.3, "lifetime_ps": 53, "percent_of_heat": 1.4}], "heat_capacity_weighted_anharmonic_linewidth_percent_of_frequency": 4.1, "cubic_forces_at_classical_thermal_displacements_percent_of_harmonic": 19, "four_phonon_percent_of_heat_carrying_phonons_scattering": 11, "tunnelling_percent_of_conductivity": 5}, "ground_state": {"method": "r²SCAN", "program": "dft", "energy_above_hull_meV_per_atom": 52, "magnetic_order": "none"}, "notes_on_the_results": {"notes": ["The conductivity would be 12% higher without four-phonon scattering, and 1% higher in the relaxation-time approximation.", "Our own correction for the longest sound waves, which phono3py's mesh samples poorly, gives 10% of the conductivity.", "At 600 K its phonons are strongly damped. Heat then also shifts their frequencies, which is left out, and can change the value by a third or more.", "A separate calculation of its harmonic spectrum, by frozen waves, found no imaginary mode at its own wavevectors.", "The remaining notes are on the crystal's structure and ground state.", "Another structure of this formula, one from the Materials Project in space group I4_1md, lies 15 meV per atom below the crystal."]}, "run_times": {"this_property": ["Drawing of randomly displaced supercells: 1 s on 4 vCPUs (AMD EPYC).", "r²SCAN single point, 158 runs: from 9 s (18 atoms, 18 k-points) to 38 s (30 atoms, 16 k-points) on 4 vCPUs, summing to 53 min.", "r²SCAN single point, 2 runs (30 atoms, 3×3×3 k-mesh): 17 to 18 s each on 16 vCPUs (AMD EPYC).", "r²SCAN DFPT permittivity and Born charges with their ground state (6 atoms, 128 k-points, 128-point k-mesh for the field's response in a reduced basis): 54 s on 4 vCPUs (AMD EPYC).", "phono3py and FourPhonon, phonon Boltzmann transport with three-phonon scattering and randomly sampled four-phonon processes, after a fit of force constants to given forces (6 atoms, 1,666 three-phonon q-points): 2.8 min on 16 vCPUs (AMD EPYC).", "Together these used 4.5 vCPU-hours."]}}